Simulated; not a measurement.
{"formula": "CaTa2O(P4O13)(P2O7)", "space_group": "C2/m", "property": "point defect", "of": {"defect": "interstitial Ca"}, "method": {"name": "r²SCAN supercell at one k-point, searched from several starting structures in PBEsol, relaxed in VASP, given its energies by single points in our DFT code, corrected for its size, and set against HSE06's band edges", "program": "VASP 6.6.1 for the supercells' structures, with our DFT code for their energies, our DFT code for the band edges and the permittivity, and pydefect 0.10.1 for the correction", "known_error": "This sort of defect wasn't checked systematically, but donors' levels deeper than 0.1 eV were 0.4 eV from measured ones on average, and anion vacancies' 0.6 eV; formation energies were 0.5 eV off for Schottky and Frenkel pairs, nearly all in halides, and a like calculation of neutral oxygen vacancies was 0.8 eV off. All those tests but the oxygen vacancies' had VASP's energies for the supercells, and not our DFT code's. The cells weren't relaxed again in our DFT code, which would usually change the energies only slightly. A capture's relaxation and emission peak are more sensitive to that."}, "notes": ["Charges from +2 to 0 were calculated, in a supercell of 120 atoms whose images lie 10.6 Å apart. There, at one mean-value k-point, away from Γ, VASP relaxed eight defect structures with PBEsol, and then, with r²SCAN, the best at each charge that the defect held. A relaxation stops, often at its first step in the second functional, once it is predicted to gain under 4 meV more in the first or 8 meV in the second, and that gain is counted. One that runs out of steps may have up to 50 meV left. The size correction (after Kumagai and Oba) uses a static permittivity of 6.7 to 7.9 by axis.", "Only its likeliest places were calculated, so a lower one may have been missed. Only the nearest neighbours are listed, so longer bonds may be left out. In such a compound of Ta, HSE06's gap may be too wide as well as too narrow, and the levels' depths err with it. The edges' error also passes into the formation energies of charged states, and of those with a shallow or localised carrier.", "The remaining notes are on the crystal's structure and ground state.", "In a wide-gap oxide of Ti, V, Nb, Ta, Mo or W, the gap in r²SCAN is typically 0 to 15% below the measured edge of absorption, by our tests."], "caution": "Some of these results are doubtful; see the notes after them.", "structure": {"cell": {"a": 13.312, "b": 10.642, "c": 12.413, "beta": 96.08}, "sites": [["Ca", "4i", 0.2248, 0, 0.6334], ["Ta", "4g", 0, 0.2444, 0], ["Ta", "4i", 0.2867, 0, 0.3209], ["P", "4i", 0.1403, 0, 0.9088], ["P", "4i", 0.3434, 0, 0.043], ["P", "8j", 0.0597, 0.2644, 0.6027], ["P", "8j", 0.1108, 0.2399, 0.267], ["O", "4h", 0, 0.3321, 0.5], ["O", "4i", 0.1265, 0, 0.7896], ["O", "4i", 0.2595, 0, 0.9428], ["O", "4i", 0.2779, 0, 0.4601], ["O", "4i", 0.2974, 0, 0.1463], ["O", "8j", 0.0245, 0.1956, 0.3385], ["O", "8j", 0.0573, 0.2386, 0.1497], ["O", "8j", 0.0943, 0.3815, 0.9722], ["O", "8j", 0.0988, 0.1161, 0.9647], ["O", "8j", 0.1014, 0.3701, 0.6764], ["O", "8j", 0.1306, 0.1702, 0.5689], ["O", "8j", 0.1518, 0.364, 0.2991], ["O", "8j", 0.185, 0.1312, 0.2774]], "relaxed_in": "r²SCAN", "starting_structure": "a guess, made by putting other elements into another crystal's structure, and relaxing or resizing it with learned potentials"}, "values": {"host_band_gap_eV": 4.82, "stable_charges": [2, 1, 0], "further_charges_may_be_stable": true, "transition_levels": [{"charges": "+2/+1", "above_valence_band_eV": 3.6, "below_conduction_band_eV": 1.22, "kind": "electron localised at the defect"}, {"charges": "+1/0", "above_valence_band_eV": null, "below_conduction_band_eV": null}], "formation_energy_with_fermi_level_at_valence_band_top_eV": {"+2": -4.95, "+1": -1.35, "0": null}, "formation_energy_with_fermi_level_in_mid_gap_eV": -0.13, "growth_for_these_energies": {"favours_the_defect": "most", "chemical_potentials_from_elements_at_0_K_eV": {"Ca": -6.15}, "in_equilibrium_with": ["elemental P", "solid TaO(PO₄) from the Materials Project", "solid CaP₂O₆"]}, "opposite_growth": {"chemical_potentials_from_elements_at_0_K_eV": {"Ca": -9.03}, "in_equilibrium_with": ["O₂ gas at 1000 K and 1 bar", "solid TaO(PO₄) from the Materials Project", "solid P₂O₅ from the Materials Project"], "adds_to_formation_energy_eV": 2.87}, "unpaired_electrons": {"+2": 0, "+1": 1}, "capture_of_a_carrier": {"charge_before": 1, "captures": "hole", "zero_phonon_line_eV": 3.6, "relaxation_energy_eV": 0.94, "mean_phonon_energy_meV": 129, "huang_rhys_factor": null, "classical_barrier_to_nonradiative_capture_eV": 1.88, "emission_peak_if_radiative_eV": 2.66, "emission_width_at_300_K_eV": 0.82}}, "ground_state": {"method": "r²SCAN", "program": "our DFT code", "energy_above_hull_meV_per_atom": 0, "magnetic_order": "none"}, "notes_on_the_results": {"notes": ["Aligned by the mean electrostatic potential, HSE06's valence-band top lies 0.81 eV below r²SCAN's, and its conduction-band bottom 0.31 eV above r²SCAN's, whose gap is 3.70 eV with the supercell's settings. These values leave out spin–orbit coupling, which narrows the ground state's gap by 0.04 eV. Unless it is said below, a deep level stays put while those edges move, so its depth changes by that edge's shift.", "The formation energies and levels are from single points in our DFT code with r²SCAN, at the same k-point, on the structures that VASP relaxed: the perfect cell's and the defect's at charges of +2, +1 and 0, and also as the trapped electron distorts it. The elements' energies are our DFT code's too, as the chemical potentials are. The structures, the spins, the orbitals that decide which states count, the band masses and the relaxation that follows a capture are VASP's. So are r²SCAN's own gap and band edges above, and the energy by which the perfect crystal traps a carrier, which therefore compares only roughly with the energies here.", "At the level (+2/+1) the electron is localised on a single Ta (one with 6 O neighbours). Its energy is taken from the orbital that it fills, in the distorted cell with that orbital empty, since r²SCAN would spread it out, and moves with the conduction-band bottom from r²SCAN to HSE06. The level (+1/0) isn't given: a further electron may well be held like the one before it, but this method can't show how deeply. It isn't known whether the defect can turn negative.", "At a charge of +2, it has 7 O at 2.38 to 2.62 Å. At a charge of +1 the defect has the localised electron. 79% of its orbital is on one Ta. The Ta's 6 bonds to O, of 1.92 to 1.98 Å, lengthen by between 0.02 and 0.08 Å. Farther out, two O at 5.52 to 5.93 Å move most, by 0.20 to 0.24 Å.", "From its element at 0 K, whatever else that would form, it costs 6.15 eV less.", "At a charge of +1 the defect can capture a hole from the valence-band top, which frees 3.60 eV. The atoms then move, by 2.7 amu^½ Å in mass-weighted distance, and give 0.94 eV to phonons, so the emission peaks at 2.66 eV. Of that relaxation, 0.36 eV is the correction for the cell's size, mostly for the ions' polarisation beyond it. The motion and its forces are only those within the cell. By the forces that set off that motion, the phonons' mean energy is 129 meV, and so the Huang–Rhys factor is 7.3. That makes the band 0.82 eV wide at half its height in the cold, and 0.82 eV at 300 K. The two states' parabolas cross 1.9 eV up, which is the classical barrier to capture without light. Any error in HSE06's gap passes into these energies. Stiff modes rule the phonons' mean energy, and far softer ones the atoms' motion, so that Huang–Rhys factor can't be trusted. The hole is taken from its band's edge, though by this method it first traps itself in this crystal, by 1.19 eV, which would lower the zero-phonon line by as much. In our tests in GaN, this method's emission peaks were 0.15 to 0.9 eV too low.", "These further numbers aren't settled. By r²SCAN's own states, at +2, +1 and 0, without the trapped one, the metastable (+1/0) lies 0.63 eV below the conduction-band bottom.", "By this method an electron also traps itself in the perfect crystal, by 0.63 eV, so no more than the rest of its depth binds it to the defect.", "These numbers aren't settled, and are only for information. With the Fermi level at the valence-band top, the formation energy came out at 3.21 eV or less at a charge of 0. A bound isn't a run's energy, but that of the next charge with a weakly bound carrier added.", "O₂ is taken as no richer than at 1000 K and 1 bar, and all else is at 0 K. With the Fermi level less than 2.47 eV above the valence-band top its energy is below zero, so it would form until it had pushed the Fermi level back."]}, "run_times": {"this_property": ["Our DFT code, r²SCAN single point (60 atoms, 16 k-points): 8 s on 16 vCPUs (AMD EPYC).", "Our DFT code, HSE06 single point with band energies (60 atoms, 9 k-points, bands at 1 k-point): 4.2 min on 32 vCPUs (Intel Xeon).", "Our DFT code, r²SCAN single point with band energies (60 atoms, 30 k-points, bands at 4 k-points): 17 s on 16 vCPUs (AMD EPYC).", "Our DFT code, r²SCAN DFPT Γ-point phonons, permittivity and Born charges with their ground state (60 atoms, 16 k-points, further k-points of its own for the field's response): 7.6 min on 16 vCPUs (Intel Xeon).", "pydefect, finite-size charge corrections, 15 runs: 2 to 6 s each on 4 vCPUs, summing to 48 s.", "Our DFT code, r²SCAN single point, 5 runs (1 k-point): from 22 s (120 atoms) to 2.4 min (121 atoms, charged cell) on 4 vCPUs (Intel Xeon), summing to 8.9 min.", "Our DFT code, r²SCAN single point with band energies (60 atoms, 30 k-points, bands at 12 k-points): 5.7 min on 4 vCPUs (Intel Xeon).", "Its runs, timed or not, include those on the perfect crystal, and any on an element, but not those behind its hull of competing phases."]}}